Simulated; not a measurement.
{"formula": "Li4NdTm3Se8", "space_group": "R-3m", "property": "refractive index and optical absorption", "method": {"name": "r²SCAN by independent particles, moved to HSE06's gap, without excitons, local fields, phonons or spin–orbit coupling", "program": "our DFT code", "known_error": "We have no test with 4f electrons held in the core, and in our tests on 54 other crystals with direct gaps over 1.2 eV, it missed the refractive index measured below the gap by 3% on average."}, "notes": ["The 4f electrons of Nd and Tm are held in the core, so every transition from or to them is missing, and the real crystal can absorb light below these onsets.", "The onsets share the error of HSE06's gap. In our tests on six semiconductors with 4f electrons in the core, HSE06's gap was narrower than the measured one, mostly an edge of absorption, by 0.35 eV on average and by up to 0.6.", "The remaining notes are on the crystal's structure and ground state.", "Nd and Tm are calculated as trivalent, with their 4f electrons held in the core, so those moments and levels are left out. Their PAW files are pslibrary's, regenerated with an added f projector that was set by agreement with VASP.", "Tm's empty 4f level may really lie below the conduction band, and narrow the gap.", "The gap in r²SCAN is typically 20 to 30% too narrow, by our tests."], "values": {"refractive_index_at_long_wavelengths": 2.47, "electronic_permittivity": 6.12, "refractive_index_at_589_nm": 2.65, "refractive_index_at_589_nm_by_polarisation": {"across c": 2.7, "along c": 2.54}, "birefringence_at_long_wavelengths": 0.113, "birefringence_at_589_nm": 0.156, "abbe_number": null, "onset_of_direct_absorption_at_1_per_μm_eV": 3.32, "onset_above_band_gap_eV": 0.97, "onset_of_direct_absorption_at_10_per_μm_eV": 3.51, "direct_absorption_at_589_nm_per_μm": 0, "efficiency_of_an_ideal_solar_cell_0.5_μm_thick_by_direct_absorption_percent": 3.8}, "structure": {"cell": {"a": 8.106, "c": 19.461}, "sites": [["Li", "3a", 0, 0, 0], ["Li", "9e", 0.5, 0, 0], ["Nd", "3b", 0, 0, 0.5], ["Tm", "9d", 0.5, 0, 0.5], ["Se", "6c", 0, 0, 0.2489], ["Se", "18h", 0.1613, 0.8387, 0.0827]], "relaxed_in": "r²SCAN", "starting_structure": "a calculated one from the Alexandria database"}, "ground_state": {"method": "r²SCAN", "program": "our DFT code", "energy_above_hull_meV_per_atom": 7, "magnetic_order_without_4f_moments": "none"}, "notes_on_the_results": {"notes": ["Every transition is moved up by 0.39 eV, which makes the least direct gap 2.36 eV, as in HSE06. That is also its band gap, to within 0.02 eV. The calculated cell is nearly 4 copies of a smaller one, whose bands it folds together, so the least direct gap here may be an indirect gap of that smaller cell.", "The transition across r²SCAN's least direct gap, at Γ in this cell's folded zone, is weak: its Kane energy 2|p|²/m is 0.01 eV, as a mean over polarisations (0.02 across c and 0.00 along c). That is summed over the 2 transitions within about 0.03 eV of the lowest. The first transition at that point whose mean Kane energy is 1 eV or more lies 1.15 eV higher.", "Direct absorption that is under 1 per μm, but can still matter in a thick piece, begins at the least direct gap of 2.36 eV.", "Some polarisation reaches 1 per μm at 3.26 eV, and at 3.38 eV all of them do, a spread of 0.12 eV. By axis, it is first reached at 3.26 eV across c and 3.38 eV along c.", "Up to 9 eV, the mean ε₂, smoothed by 0.1 eV, has peaks of 11 at 4.0 eV and 11 at 6.3 eV.", "The mean index rises by 0.1596 from 656 to 486 nm, for an Abbe number of 10.3, which doesn't count, since the crystal absorbs at or near those wavelengths.", "Sunlight (AM1.5G) offers 8.2 mA/cm² above the band gap of 2.35 eV, of which a film 500 nm thick on a mirror, with no reflection at its front, absorbs 2.1. With only the radiative loss of a perfect absorber with that gap, a film's efficiency would be 3.8%."]}, "run_times": {"this_property": ["Our DFT code, HSE06 single point with band energies (16 atoms, 3×3×3 k-mesh, bands at 3 k-points): 70 s on 16 vCPUs (AMD EPYC).", "Our DFT code, r²SCAN single point with independent-particle optics (16 atoms, 4×4×4 k-mesh, 181 bands, k·p interpolation between the k-points): 1.8 min on 4 vCPUs (Intel Xeon).", "Our DFT code, r²SCAN single point with independent-particle optics (16 atoms, 4×4×4 k-mesh, 1 k-point for the optics, 48 empty bands): 34 s on 4 vCPUs (Intel Xeon).", "Together these used 28 vCPU-minutes."]}}